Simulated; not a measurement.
{"formula": "Ge3N4", "space_group": "P6_3/m", "property": "relaxed structure and ground state", "method": {"name": "PBE", "program": "dft", "in_general": "The crystal is relaxed with density functional theory in a plane-wave PAW code, using PBE, a GGA functional, with spin. DFT starts from a learned potential's guess (PET-MAD or PET-OMat) where that lies near the starting structure, and from the starting structure too where the guess goes far. A few collinear magnetic orders are tried wherever a moment survives, and the relaxation keeps the starting symmetry unless such an order lowers it. All this is at 0 K, for perfectly ordered crystals, without zero-point energy, spin–orbit coupling, a Hubbard U or long-range dispersion forces."}, "structure": {"cell": {"a": 8.13, "c": 3.114}, "sites": [["Ge", "6h", 0.1709, 0.4063, 0.25], ["N", "2c", "1/3", "2/3", 0.25], ["N", "6h", 0.3304, 0.3029, 0.25]], "relaxed_in": "PBE", "starting_structure": "a calculated one from the Materials Project", "before_relaxation": {"space_group": "P6_3/m", "cell": {"a": 8.051, "c": 3.084}, "sites": [["Ge", "6h", 0.1709, 0.4063, 0.25], ["N", "2c", "1/3", "2/3", 0.25], ["N", "6h", 0.3304, 0.3031, 0.25]]}}, "values": {"volume_Å3_per_atom": 12.73, "density_g_per_cm3": 5.1, "formation_energy_eV_per_atom": 0.0, "band_gap_eV": 1.83, "least_direct_gap_eV": 1.83, "magnetic_order": "none"}, "notes_on_the_results": {"notes": ["Relaxed Ge₃N₄: space group P6_3/m, 14 atoms in the primitive cell, 12.73 Å³ per atom, 5.10 g/cm³", "Neighbours: Ge has 4 N (1 at 1.85 and 3 at 1.86 Å) [GeN₄ tetrahedron, angles 105 to 114°]. N1 has 3 Ge at 1.85 Å. N2 has 3 Ge at 1.86 Å. The shortest Ge–Ge distance is 3.11 Å.", "Formation energy: 0.000 eV per atom, from Ge (space group Fd-3m) and N₂ molecules.", "Magnetism: no moments survive from a start with parallel spins.", "Band gap (PBE): 1.83 eV, direct, at Γ."]}, "run_times": {"this_calculation": ["PBE single point, 2 runs (14 atoms): 5 s (72 k-points, spin-polarised) and 6 s (300 k-points) on 4 vCPUs (AMD EPYC).", "PBE relaxation (14 atoms, 72 k-points, 6 steps): 12 s on 4 vCPUs (AMD EPYC).", "PBE single point with band energies, 2 runs (14 atoms, 72 k-points): 4 s (bands at 3 k-points) and 8 s (bands at 67 k-points) on 4 vCPUs (AMD EPYC).", "Together these used 2.3 vCPU-minutes."]}}